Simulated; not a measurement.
{"material": "amorphous Hf₅₄Zr₄₆ oxide", "nominal_atomic_percent": {"Hf": 18.0, "O": 66.67, "Zr": 15.33}, "how_its_cells_were_made": "The learned potential PET-MAD-S 1.6 cooled 6 melts of about 100 atoms (starting temperature 4100 to 4500 K) at 91 to 98 K/ps, with its pressure corrected to DFT's, to 45% of their starting temperature, and then to 300 K in a few ps. VASP, in r²SCAN+rVV10 without spin, then relaxed each glass's atoms and volume at 0 K. Springs kept the hot anions from pairing. So fast a quench leaves more disorder than a real glass has, and the composition may really crystallise or unmix.", "cells": 6, "density": {"method": "The volume that VASP's r²SCAN+rVV10 gave after the learned potential's quench.", "known_error": "It was 4% from the measured density (root mean square) in 45 oxide glasses and dense films.", "g_per_cm3": 7.57}, "thermal_conductivity": {"method": "Calculated by the harmonic theory of Allen and Feldman, in r²SCAN+rVV10 without spin, by our plane-wave PAW DFT code. That relaxed each cell's atoms again at its volume, to 0.003 eV/Å, and found its force constants by perturbation theory, at 500 eV and Γ. They were interpolated to 4×4×4 wavevectors, with the long-ranged forces of the Born charges. A mode's diffusivity sums its couplings to the others by the heat flux, and we gave that sum's delta function a Gaussian's standard deviation of 1.1 to 1.2 meV, which is four spacings of the lower half of the modes. The modes have Bose–Einstein statistics, and the structure is frozen at every temperature. Anharmonicity, the long free paths of sound waves, any electrons' heat and a film's interfaces are left out.", "known_error": "It usually reads low, and it failed its check on films. For about 55 bulk oxide glasses at room temperature, it gave a median 0.8 of the measured value, and 0.65 to 1.1 for eight in ten. About a quarter of those were measured as diffusivities, which we multiplied by our own heat capacities. For 19 oxide and nitride films the median was 0.8 too, but that range was 0.5 to 1.6, and it predicted the changes between one laboratory's films no better than assuming none. In–Zn and In–Ga–Zn oxides read 0.45 to 0.75, and no oxide of Hf or Zr could be checked. Other temperatures are nearly unchecked, and the cold values can be much lower still, as Si₃N₄'s was at 100 K.", "numerical_tests": "In tests on three to fourteen oxide cells each, other k-points, a higher cutoff or HSE06 moved the value at 300 K by under 2%. Twice the atoms moved Al₂O₃'s by 2%, and SiO₂'s by −1 ± 8%. VASP's force constants, with our own sum, agreed within 3% in two cells.", "cautions": ["Some of these results are doubtful; see the notes after them."], "at_300_k_w_per_m_k": 0.879, "its_standard_error_over_the_cells": 0.01, "by_cell_at_300_k_w_per_m_k": {"1": 0.862, "2": 0.891, "3": 0.88, "4": 0.817, "5": 0.914, "6": 0.911}, "thermal_diffusivity_at_300_k_mm2_per_s": 0.349, "by_temperature_w_per_m_k": {"100 K": 0.421, "150 K": 0.594, "200 K": 0.722, "250 K": 0.814, "300 K": 0.879, "400 K": 0.96, "500 K": 1.0, "600 K": 1.03}, "notes_on_the_results": {"cautions": ["In cell 4, some interpolated modes away from Γ are imaginary, and are left out."]}}, "minimum_thermal_conductivity": {"method": "Cahill and Pohl's formula, for comparison, with the speeds of sound from Voigt's averages of VASP's r²SCAN+rVV10 elastic constants. For those a learned potential proposed how the ions follow a strain.", "known_error": "For about 75 oxides and nitrides, the value at 300 K was a median 1.0 times the measured one, and 0.7 to 1.6 for eight in ten. Such cells' Young's moduli average about a fifth under the measured ones, so the speeds are probably a tenth low.", "longitudinal_and_transverse_speeds_km_per_s": [5.23, 2.71], "at_300_k_w_per_m_k": 0.98, "at_high_temperature_w_per_m_k": 1.1}, "thermodynamics": {"method": "Our harmonic sums over the same r²SCAN+rVV10 modes of our DFT code, at constant volume.", "known_error": "They weren't checked against measurements. They leave out anharmonicity, expansion, the glass transition and the configurational entropy.", "heat_capacity_j_per_g_k": {"100 K": 0.134, "150 K": 0.205, "200 K": 0.261, "250 K": 0.302, "300 K": 0.333, "400 K": 0.371, "500 K": 0.393, "600 K": 0.405}, "vibrational_entropy_at_300_k_j_per_k_and_mole_of_atoms": 19.5, "zero_point_energy_mev_per_atom": 67.9}, "vibrations": {"method": "Our sums over the same harmonic r²SCAN+rVV10 modes and Allen–Feldman diffusivities of our DFT code, with the cells pooled. A participation ratio is 1 where all atoms share a mode's energy equally.", "known_error": "They weren't checked against measurements. In four cells of various glasses, VASP's wavenumbers agreed within about 5 cm⁻¹ (root mean square). So small a cell describes the lowest band poorly, and overstates a localised mode's participation ratio.", "columns": ["per cent of the modes", "their mean diffusivity in mm²/s", "per cent of the conductivity at 300 K", "their mean participation ratio at Γ", "per cent of the infrared intensity at Γ, by the Born charges of every cell"], "by_wavenumber_per_cm": {"0 to 50": [1.5, 0.946, 5.4, 0.16, 0.1], "50 to 100": [6.8, 0.521, 13.2, 0.23, 0.7], "100 to 150": [9.5, 0.412, 14.4, 0.26, 1.5], "150 to 200": [8.6, 0.372, 11.4, 0.34, 3.4], "200 to 250": [8.6, 0.307, 9.1, 0.38, 6.7], "250 to 300": [8.1, 0.283, 7.5, 0.39, 10.6], "300 to 350": [7.4, 0.305, 7.0, 0.39, 17.0], "350 to 400": [7.2, 0.323, 6.8, 0.38, 17.0], "400 to 450": [7.5, 0.335, 6.8, 0.37, 13.3], "450 to 500": [7.2, 0.31, 5.6, 0.35, 9.6], "500 to 550": [7.0, 0.287, 4.6, 0.31, 7.2], "550 to 600": [6.0, 0.265, 3.3, 0.3, 6.0], "600 to 650": [3.6, 0.229, 1.6, 0.27, 2.8], "650 to 700": [3.5, 0.251, 1.5, 0.29, 1.0], "700 to 750": [3.8, 0.235, 1.3, 0.24, 1.3], "750 to 800": [2.5, 0.146, 0.5, 0.14, 1.1], "800 to 850": [1.1, 0.09, 0.1, 0.06, 0.8], "850 to 900": [0.1, 0.202, 0.0, 0.02, 0.1]}}, "dielectric_response": {"method": "Perturbation theory in r²SCAN+rVV10 by our DFT code, on a shifted 2×2×2 mesh, with the ions' part from the harmonic modes at Γ. One soft mode can dominate that part in a cell, so these are medians over every cell.", "known_error": "These weren't themselves checked against measurements. In 356 oxide cells both constants were a median 2% above those of a method in VASP, whose static constant erred by about 25% against measured oxides. That one was 1.6 to 1.8 times too high for five of nine films with much La or Zr, and only 0.4 to 0.6 of the four highest measured constants, those of Nb₂O₅, SrTa₂O₆, LaLuO₃ and a bismuth borate.", "electronic_dielectric_constant": 4.54, "static_dielectric_constant": 21.5, "mean_born_charges_e": {"Hf": 5.02, "O": -2.54, "Zr": 5.16}}, "run_times": ["r²SCAN+rVV10 relaxation, perturbation theory with a field and Allen–Feldman sums in our DFT code, 6 runs (99 to 102 atoms): 713 to 810 s each on 16 vCPUs (AMD EPYC)."]}